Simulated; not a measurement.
{"material": "amorphous Al₅₀Hf₃₃Y₁₇ oxide", "nominal_atomic_percent": {"Al": 18.76, "Hf": 12.38, "O": 62.48, "Y": 6.38}, "how_its_cells_were_made": "The learned potential PET-MAD-S 1.6 cooled 6 melts of about 97 atoms (starting temperature 4000 to 4300 K) at 87 to 94 K/ps, with its pressure corrected to DFT's, to 45% of their starting temperature, and then to 300 K in a few ps. VASP, in r²SCAN+rVV10 without spin, then relaxed each glass's atoms and volume at 0 K. Springs kept the hot anions from pairing. So fast a quench leaves more disorder than a real glass has, and the composition may really crystallise or unmix.", "cells": 6, "density": {"method": "The volume that VASP's r²SCAN+rVV10 gave after the learned potential's quench.", "known_error": "It was 4% from the measured density (root mean square) in 45 oxide glasses and dense films.", "g_per_cm3": 5.97}, "thermal_conductivity": {"method": "Calculated by the harmonic theory of Allen and Feldman, in r²SCAN+rVV10 without spin, by our plane-wave PAW DFT code. That relaxed each cell's atoms again at its volume, to 0.003 eV/Å, and found its force constants by perturbation theory, at 500 eV and Γ. They were interpolated to 4×4×4 wavevectors, with the long-ranged forces of the Born charges. A mode's diffusivity sums its couplings to the others by the heat flux, and we gave that sum's delta function a Gaussian's standard deviation of 1.3 to 1.4 meV, which is four spacings of the lower half of the modes. The modes have Bose–Einstein statistics, and the structure is frozen at every temperature. Anharmonicity, the long free paths of sound waves, any electrons' heat and a film's interfaces are left out.", "known_error": "It usually reads low, and it failed its check on films. For about 55 bulk oxide glasses at room temperature, it gave a median 0.8 of the measured value, and 0.65 to 1.1 for eight in ten. About a quarter of those were measured as diffusivities, which we multiplied by our own heat capacities. For 19 oxide and nitride films the median was 0.8 too, but that range was 0.5 to 1.6, and it predicted the changes between one laboratory's films no better than assuming none. In–Zn and In–Ga–Zn oxides read 0.45 to 0.75, and no oxide of Hf or Zr could be checked. Other temperatures are nearly unchecked, and the cold values can be much lower still, as Si₃N₄'s was at 100 K.", "numerical_tests": "In tests on three to fourteen oxide cells each, other k-points, a higher cutoff or HSE06 moved the value at 300 K by under 2%. Twice the atoms moved Al₂O₃'s by 2%, and SiO₂'s by −1 ± 8%. VASP's force constants, with our own sum, agreed within 3% in two cells.", "at_300_k_w_per_m_k": 0.893, "its_standard_error_over_the_cells": 0.02, "by_cell_at_300_k_w_per_m_k": {"1": 0.886, "2": 0.945, "3": 0.886, "4": 0.91, "5": 0.91, "6": 0.818}, "thermal_diffusivity_at_300_k_mm2_per_s": 0.362, "by_temperature_w_per_m_k": {"100 K": 0.383, "150 K": 0.565, "200 K": 0.708, "250 K": 0.814, "300 K": 0.893, "400 K": 0.993, "500 K": 1.05, "600 K": 1.09}}, "minimum_thermal_conductivity": {"method": "Cahill and Pohl's formula, for comparison, with the speeds of sound from Voigt's averages of VASP's r²SCAN+rVV10 elastic constants. For those a learned potential proposed how the ions follow a strain.", "known_error": "For about 75 oxides and nitrides, the value at 300 K was a median 1.0 times the measured one, and 0.7 to 1.6 for eight in ten. Such cells' Young's moduli average about a fifth under the measured ones, so the speeds are probably a tenth low.", "longitudinal_and_transverse_speeds_km_per_s": [5.71, 3.04], "at_300_k_w_per_m_k": 1.1, "at_high_temperature_w_per_m_k": 1.3}, "thermodynamics": {"method": "Our harmonic sums over the same r²SCAN+rVV10 modes of our DFT code, at constant volume.", "known_error": "They weren't checked against measurements. They leave out anharmonicity, expansion, the glass transition and the configurational entropy.", "heat_capacity_j_per_g_k": {"100 K": 0.151, "150 K": 0.239, "200 K": 0.313, "250 K": 0.37, "300 K": 0.414, "400 K": 0.472, "500 K": 0.505, "600 K": 0.526}, "vibrational_entropy_at_300_k_j_per_k_and_mole_of_atoms": 17.2, "zero_point_energy_mev_per_atom": 77.2}, "vibrations": {"method": "Our sums over the same harmonic r²SCAN+rVV10 modes and Allen–Feldman diffusivities of our DFT code, with the cells pooled. A participation ratio is 1 where all atoms share a mode's energy equally.", "known_error": "They weren't checked against measurements. In four cells of various glasses, VASP's wavenumbers agreed within about 5 cm⁻¹ (root mean square). So small a cell describes the lowest band poorly, and overstates a localised mode's participation ratio.", "columns": ["per cent of the modes", "their mean diffusivity in mm²/s", "per cent of the conductivity at 300 K", "their mean participation ratio at Γ", "per cent of the infrared intensity at Γ, by the Born charges of every cell"], "by_wavenumber_per_cm": {"0 to 50": [1.0, 1.067, 4.2, 0.12, 0.1], "50 to 100": [5.6, 0.522, 11.3, 0.18, 0.7], "100 to 150": [7.8, 0.394, 11.6, 0.22, 1.6], "150 to 200": [7.3, 0.364, 9.7, 0.33, 3.0], "200 to 250": [7.6, 0.357, 9.7, 0.41, 5.3], "250 to 300": [7.3, 0.355, 8.8, 0.42, 6.2], "300 to 350": [7.2, 0.354, 8.1, 0.43, 6.9], "350 to 400": [7.4, 0.354, 7.9, 0.41, 9.1], "400 to 450": [7.0, 0.343, 6.7, 0.39, 9.3], "450 to 500": [6.6, 0.328, 5.6, 0.37, 9.2], "500 to 550": [6.1, 0.304, 4.4, 0.34, 8.1], "550 to 600": [5.3, 0.285, 3.3, 0.32, 7.8], "600 to 650": [4.5, 0.288, 2.5, 0.29, 6.8], "650 to 700": [4.4, 0.257, 2.0, 0.26, 7.5], "700 to 750": [4.1, 0.243, 1.5, 0.23, 6.0], "750 to 800": [3.9, 0.242, 1.3, 0.22, 4.6], "800 to 850": [3.4, 0.222, 0.9, 0.18, 3.9], "850 to 900": [2.2, 0.206, 0.5, 0.11, 2.3], "900 to 950": [0.8, 0.112, 0.1, 0.06, 0.8], "950 to 1000": [0.3, 0.128, 0.0, 0.02, 0.9]}}, "dielectric_response": {"method": "Perturbation theory in r²SCAN+rVV10 by our DFT code, on a shifted 2×2×2 mesh, with the ions' part from the harmonic modes at Γ. One soft mode can dominate that part in a cell, so these are medians over every cell.", "known_error": "These weren't themselves checked against measurements. In 356 oxide cells both constants were a median 2% above those of a method in VASP, whose static constant erred by about 25% against measured oxides. That one was 1.6 to 1.8 times too high for five of nine films with much La or Zr, and only 0.4 to 0.6 of the four highest measured constants, those of Nb₂O₅, SrTa₂O₆, LaLuO₃ and a bismuth borate.", "electronic_dielectric_constant": 3.57, "static_dielectric_constant": 14.3, "mean_born_charges_e": {"Al": 2.87, "Hf": 4.68, "O": -2.18, "Y": 3.74}}, "run_times": ["r²SCAN+rVV10 relaxation, perturbation theory with a field and Allen–Feldman sums in our DFT code, 6 runs (96 to 101 atoms): 454 to 575 s each on 16 vCPUs (AMD EPYC)."]}